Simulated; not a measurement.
{"formula": "ScSnTaO6", "space_group": "P4_2nm", "property": "electric field gradients and quadrupole couplings", "method": {"name": "r²SCAN", "program": "dft", "known_error": "In our tests on 74 crystals, 83 quadrupole couplings of various elements lay typically 10% from the measured ones, and within 25% four times in five, though small ones can be far off."}, "notes": ["The gradients are for atoms at rest. Vzz is the tensor's principal value of largest size. A coupling is the size of eQVzz/h, for the isotope's tabulated quadrupole moment Q (Stone, IAEA, INDC(NDS)-0833, 2021). A site's number counts its element's sites in the structure's order.", "Spin–orbit coupling is left out, which can move the gradients at and beside Sn and Ta. In our tests it moved some heavy elements' by next to nothing, and Bi's in Bi₂Se₃ by over half.", "The remaining notes are on the crystal's structure and ground state.", "In a wide-gap oxide of Ti, V, Nb, Ta, Mo or W, the gap in r²SCAN is typically 0 to 15% below the measured edge of absorption, by our tests."], "caution": "Some of these results are doubtful; see the notes after them.", "structure": {"cell": {"a": 4.769, "c": 9.457}, "sites": [["Sc", "2a", 0, 0, 0], ["Sn", "2a", 0, 0, 0.3318], ["Ta", "2a", 0, 0, 0.6678], ["O", "4c", 0.1896, 0.1896, 0.5038], ["O", "4c", 0.1945, 0.1945, 0.8228], ["O", "4c", 0.2036, 0.2036, 0.1693]], "relaxed_in": "r²SCAN", "starting_structure": "a calculated one from the Alexandria database"}, "values": {"sites": {"Sc": {"Vzz_1e21_V_per_m2": 2.56, "asymmetry": 0.28, "Vzz_axis": "at right angles to c", "isotope": "45Sc", "quadrupole_coupling_size_MHz": 13.6, "highest_NQR_line_MHz": 2.89}, "Sn": {"Vzz_1e21_V_per_m2": -4.06, "asymmetry": 0.27}, "Ta": {"Vzz_1e21_V_per_m2": 14.3, "asymmetry": 1.0, "isotope": "181Ta", "quadrupole_coupling_size_MHz": 1099, "highest_NQR_line_MHz": 210}, "O1": {"Vzz_1e21_V_per_m2": 4.99, "asymmetry": 0.59, "isotope": "17O", "quadrupole_coupling_size_MHz": 3.09, "highest_NQR_line_MHz": 0.875}, "O2": {"Vzz_1e21_V_per_m2": 5.62, "asymmetry": 0.67, "isotope": "17O", "quadrupole_coupling_size_MHz": 3.48, "highest_NQR_line_MHz": 0.972}, "O3": {"Vzz_1e21_V_per_m2": 5.9, "asymmetry": 0.68, "isotope": "17O", "quadrupole_coupling_size_MHz": 3.65, "highest_NQR_line_MHz": 1.02}}}, "ground_state": {"method": "r²SCAN", "program": "dft", "energy_above_hull_meV_per_atom": 36, "magnetic_order": "none"}, "notes_on_the_results": {"notes": ["Where the asymmetry is near 1, Vzz's sign and axis say little."]}, "run_times": {"this_property": ["r²SCAN single point with electric field gradients (18 atoms, 192 k-points): 13 s on 4 vCPUs (AMD EPYC)."]}}